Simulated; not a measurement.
{"title": "A matched pair for the selective deposition of Mo: MoCl₅, with ethanedithiol as the inhibitor, on Mo(110) and on SiO₂", "precursor": "MoCl₅ [molybdenum pentachloride]", "inhibitor": "ethanedithiol [1,2-ethanedithiol]", "series": ["Selective deposition: MoCl₅ [molybdenum pentachloride], after each inhibitor, on two surfaces. The first is bare Mo(110), and the second is amorphous SiO₂ with 4.1 OH per nm²"], "method": "Plane-wave PAW DFT, on periodic slabs. Learned potentials quenched any glass and proposed the poses and paths, and r²SCAN+rVV10 refined the lowest, so it gives the structures, bond lengths and charges. The other functionals' energies are single points on those structures, with hybrids only where the slab has a gap. A lower pose or path may exist, and only a few sorts of first reaction were searched. On a layer those were up to three sorts at what is left of the surface, and one attack on the inhibitor.", "known_errors": "Such calculations failed our test of whether they predict a measured selectivity. A kinetic rule, which we fixed beforehand, turned their energies into a call of growth on one surface, on the other, or with no selectivity. It was right for 22 of 50 published cases (44%), where always saying “no selectivity” is right for 25. Of the 25 selective cases it got 6 and had 3 backwards, and it called 9 of the other 25 selective. Where all the functionals agreed it was right for 19 of 38. On 24 further cases it got 11, as does that same guess. This tests the slabs, the energies and that rule together, and says nothing of any one energy's accuracy. The simpler comparisons of rates that are given here weren't tested themselves, and neither they nor the methods' agreement should be read as a forecast of whether or where a film grows. Each surface is one small, ideal patch, which is taken to stay as it is. A rate is that of the most reactive site that was found, however scarce, so a face with few such sites can seem as reactive as one with many. Steps, grain boundaries, dirt, later reactions, the precursor's decomposition in the gas and the growth of nuclei are left out, so a ratio of first steps' rates isn't a film's selectivity. This method's transition states missed our check against measurements: r²SCAN+rVV10 put 18 of 19, mostly of small molecules on silicon and metals, lower against the gas than experiments do, and was off by 0.38 eV on average (76% of their mean size, or 3.7 decades in a rate at 250 °C), and rev-vdW-DF2 by 0.30 eV (59%). A second check judged r²SCAN+rVV10's mean errors by pass marks that we fixed beforehand. Its measurements are mostly of small molecules, and its desorptions mostly of weakly bound ones, near 200 K. The 55 free-energy barriers to desorption from metals were 22% off, mostly too high, which passes, but is no better than guessing one value for all (rev-vdW-DF2 was 30% off, mostly too low, and misses). Without Au and Ag r²SCAN+rVV10's error is 32%, which would miss. The 31 on bare oxides and graphite were 18% off, which passes (rev-vdW-DF2 was 29% off, and misses). The 20 prefactors of desorption were 1.5 decades off, mostly too high, which only just passes, but is no better than guessing one value for all. The 16 free-energy barriers to a first reaction on metals were 26% off, mostly too low, which misses (rev-vdW-DF2 was 26% off, mostly too low, and misses). The 14 free-energy barriers to a layer's decomposition on metals were 51% off, mostly too high, which misses, and is no better than guessing one value for all (rev-vdW-DF2 was 50% off, and misses). The worst was four times too high, in a perfect layer that left its fragments no free site, and 3 more layers gave no value. The 10 chances that a precursor reacts at a collision were 4.2 decades off, too high in 8, which misses, and is no better than guessing one value for all (rev-vdW-DF2 was 4.0 decades off, too high in 8, and misses). About half of those references are our estimates from the dose that saturates a face, whereas the calculation is for its best site. The 12 chances that H₂ or CH₄ reacts at a collision with a metal were 1.6 decades off, too high in 12, which passes (rev-vdW-DF2 was 1.0 decades off, too high in 10, and passes). The 43 full layers' densities were 27% off, which misses. On metals the outcome was right for 42 of 43 molecules that react on heating, and 18 of 27 that leave whole, which misses. Another 5 of its slowest cases hadn't ended. No rate was checked for a precursor of Mo, Ru or Hf, on a native oxide, or for any precursor on a layer. The SiO₂ slab isn't in its lowest form. The values here count from the slab as it was prepared, unless they say otherwise.", "definitions": "Energies are electronic ones, in eV, with no zero-point term. A binding energy, a top and a reaction energy count from the surface and the molecule apart, and are negative where they lie lower. A reaction's top is its highest saddle, or what stands in for one, and its products may lie higher still. Its barrier is that top above the whole molecule's bound state, as it's given. No barrier was searched between that state and the gas or a path's start, so the desorption barrier is taken as the binding's size. A reaction's values are those of the site where its path was followed, and its product may lie lower at another. A table of the fastest reaction's rates takes each method's own fastest at each temperature. But on a layer each reaction's way in from the gas was followed too, and gives the top where it's the harder step. A star marks what is bound to the surface, and ·H a molecule or ligand that has taken up a hydrogen.", "rates": {"about": "Rates are by transition-state theory, from each named method's energies on r²SCAN+rVV10's structures, with a value for each temperature. The spread is the range of the methods' logarithms. rev-vdW-DF2 and optB88-vdW are close kin, so their agreement shows little. Gases are ideal, with their translation, rigid rotation, symmetry number and spin. Calculated vibrations are r²SCAN+rVV10's harmonic ones, of the whole molecule and of the surface's light atoms that it engages. A small imaginary one counts as real, and any under 50 cm⁻¹ is raised to that. Vibrations from the clean face are r²SCAN+rVV10's harmonic ones for the same sort of state without the inhibitor, so they leave out any entropy that crowding takes. Estimated vibrations come from a rule of ours, which turns a gas's rigid motions into soft vibrations and is fitted to calculated ones, so their prefactors are only typical ones. On 919 calculated states, most of them outside that fit, it misses the free energy's thermal part by 12% on average (about 13-fold in a rate at 280 °C), and by far more with bulky ligands, so it's shifted to match a like calculated state where there is one. Every site is taken to cover 0.2 nm², to match the calculated one, to ignore its neighbours and to trap each molecule that strikes it while it's empty. Desorption follows from that by detailed balance. “At once” marks a constant over kT/h, about 10¹³ s⁻¹, where this theory fails and no spread is given. A reaction's rate is how fast an unreacted site is converted for good, if that were its only reaction. A product can fall back until its by-product leaves, or until a further step uses it up, which is assumed to take a second. Only the time that a site spends unreacted is counted, so a rate can exceed that step's. A reaction with no barrier, whose product lies below the bound molecule, is taken straight from the gas, with no wait as that molecule, so its rate is an upper limit. An H atom that splits off an arriving molecule on a metal is assumed not to return. The rate includes the wait for a molecule, so it can't exceed the collisions, and methods that all reach that limit may still differ on the barrier. Tunnelling, other conformers and a weakly bound molecule's free gliding are left out, so the spread isn't the whole error. These are single steps on an ideal face, and not rates of growth.", "celsius": [250, 400, 550], "pressures_Pa": {"precursor": 10, "inhibitor": 100}}, "surfaces": {"Mo(110)": {"is": "bare Mo(110)", "work_function_eV": {"r²SCAN+rVV10": 4.74}}, "SiO₂": {"is": "amorphous SiO₂ with 4.1 OH per nm²", "note": "This is one patch of 1.5 nm² of one glass, whose sites differ from each other and from other patches'. It has strained small rings, and hollows about 5 Å deep.", "slab's_band_edges_from_the_vacuum_eV": {"r²SCAN+rVV10": {"highest_filled": -8.15, "lowest_empty": -1.93}, "HSE06-D3(BJ)": {"highest_filled": -9.09, "lowest_empty": -1.75}}}}, "precursor_on_the_clean_surfaces": {"Mo(110)": {"cell": "1.12 nm², 64 atoms before the gas, 3×3 k-points and 510 eV", "doubts": ["Some of these results are doubtful; see the notes after them."], "whole_molecule": {"held_by": "4 bonds between its Mo and the face's Mo and 8 bonds between its Cl and the face's Mo", "shortest_distances_Å": {"its Mo to the face's Mo": 2.58, "its Cl to the face's Mo": 2.41}, "its_most_stretched_bond": "Mo–Cl, by 16%", "bader_charge_of_the_bound_molecule_e": -1.8, "binding_energy_eV": {"r²SCAN+rVV10": -6.78, "rev-vdW-DF2": -6.31, "optB88-vdW": -6.23, "spread": "0.55 eV (8%)"}, "vibrations": "calculated", "desorption": {"log10_prefactor_per_second_at_400_C": 17.4, "log10_rate_constant_per_second": {"r²SCAN+rVV10": [-46.6, -32.3, -23.3], "rev-vdW-DF2": [-42.0, -28.8, -20.4], "optB88-vdW": [-41.3, -28.2, -19.9], "spread": [5.3, 4.1, 3.4]}}}, "fastest_reaction_by_r²SCAN+rVV10_at_400_C": {"equation": "MoCl₅ → MoCl₄* + Cl*", "doubts": ["Some of these results are doubtful; see the notes after them."], "sort": "scission of its Mo–Cl bond", "bader_charge_of_the_gas's_atoms_at_its_end_e": -2.19, "reaction_energy_eV": {"r²SCAN+rVV10": -7.56, "rev-vdW-DF2": -6.98, "optB88-vdW": -6.85, "spread": "0.71 eV (9%)"}, "vibrations": "calculated", "notes_on_the_results": {"doubts": ["No barrier was found on the path to its product, so its rate is an upper limit."]}}, "log10_rate_of_the_fastest_reaction_per_site_per_second": {"r²SCAN+rVV10": [4.1, 4.1, 4.0], "rev-vdW-DF2": [4.1, 4.1, 4.0], "optB88-vdW": [4.1, 4.1, 4.0], "spread": [0.0, 0.0, 0.0]}, "notes_on_the_results": {"doubts": ["The search for poses also met a reacted state (MoCl₅ → MoCl₃* + Cl* + Cl*) at about -7.7 eV in r²SCAN+rVV10, below the bound molecule and every product on the surface that is given. No path to it is given, so the molecule may be held more firmly than these values and rates suggest."]}}, "SiO₂": {"cell": "1.45 nm², 101 atoms before the gas, 1×1 k-points and 540 eV", "whole_molecule": {"held_by": "1 bond between its Mo and the face's O and 1 hydrogen bond between its Cl and the face's H", "shortest_distances_Å": {"its Mo to the face's O": 2.28, "its Cl to the face's H": 2.11}, "bader_charge_of_the_bound_molecule_e": -0.04, "binding_energy_eV": {"r²SCAN+rVV10": -1.08, "rev-vdW-DF2": -0.9, "optB88-vdW": -1.18, "HSE06-D3(BJ)": -1.15, "spread": "0.28 eV (26%)"}, "vibrations": "calculated", "desorption": {"log10_prefactor_per_second_at_400_C": 17.6, "log10_rate_constant_per_second": {"r²SCAN+rVV10": [8.3, 10.4, 11.7], "rev-vdW-DF2": [10.0, 11.7, 12.8], "optB88-vdW": [7.4, 9.7, 11.1], "HSE06-D3(BJ)": [7.6, 9.9, 11.3], "spread": [2.6, 2.0, 1.7]}}}, "fastest_reaction_by_r²SCAN+rVV10_at_400_C": {"equation": "O–H* + MoCl₅ → O–MoCl₄* + HCl", "doubts": ["Some of these results are doubtful; see the notes after them."], "sort": "exchange of its Cl with the face's O–H", "lengths_at_its_top_Å": {"O–H, parting": 1.83, "H–Cl, forming": 1.31, "Mo–O, forming": 1.96}, "barrier_eV": {"r²SCAN+rVV10": 0.66, "rev-vdW-DF2": 0.6, "optB88-vdW": 0.56, "HSE06-D3(BJ)": 0.64, "spread": "0.10 eV (15%)"}, "top_eV": {"r²SCAN+rVV10": -0.41, "rev-vdW-DF2": -0.31, "optB88-vdW": -0.62, "HSE06-D3(BJ)": -0.51, "spread": "0.31 eV (76%)"}, "reaction_energy_with_the_by_product_in_the_gas_eV": {"r²SCAN+rVV10": -0.2, "rev-vdW-DF2": -0.15, "optB88-vdW": -0.4, "HSE06-D3(BJ)": -0.35, "spread": "0.25 eV (125%)"}, "the_same_with_the_product_settled_to_a_lower_form_which_the_rates_do_not_use_eV": {"r²SCAN+rVV10": -0.67, "rev-vdW-DF2": -0.5, "optB88-vdW": -0.65, "HSE06-D3(BJ)": -0.72, "spread": "0.22 eV (33%)"}, "desorption_barrier_of_the_by_product_eV": {"r²SCAN+rVV10": 0.34, "rev-vdW-DF2": 0.31, "optB88-vdW": 0.4, "HSE06-D3(BJ)": 0.37, "spread": "0.09 eV (26%)"}, "vibrations": "calculated", "log10_prefactor_per_second_at_400_C": 13.3, "notes_on_the_results": {"doubts": ["Another proposed path, which might be lower, came to nothing in DFT."]}}, "log10_rate_of_the_fastest_reaction_per_site_per_second": {"r²SCAN+rVV10": [3.1, 2.3, 1.8], "rev-vdW-DF2": [2.2, 1.6, 1.2], "optB88-vdW": [4.1, 3.7, 3.1], "HSE06-D3(BJ)": [3.8, 3.0, 2.4], "spread": [1.9, 2.1, 1.9]}, "other_reactions": [{"equation": "MoCl₅ → MoCl₄* + Cl*", "no_result": "DFT followed it, but its top, its product or its rate was unsound, so its values are left out. As calculated it wasn't clearly faster than those that are given, though it might be."}]}}, "inhibitor_on_the_clean_surfaces": {"Mo(110)": {"cell": "1.12 nm², 64 atoms before the gas, 3×3 k-points and 510 eV", "whole_molecule": {"held_by": "4 bonds between its S and the face's Mo", "shortest_distances_Å": {"its S to the face's Mo": 2.39}, "its_most_stretched_bond": "C–S, by 4%", "bader_charge_of_the_bound_molecule_e": -0.51, "binding_energy_eV": {"r²SCAN+rVV10": -2.99, "rev-vdW-DF2": -2.72, "optB88-vdW": -2.59, "spread": "0.40 eV (13%)"}, "vibrations": "calculated", "desorption": {"log10_prefactor_per_second_at_400_C": 18.9, "log10_rate_constant_per_second": {"r²SCAN+rVV10": [-8.9, -2.7, 1.2], "rev-vdW-DF2": [-6.3, -0.7, 2.9], "optB88-vdW": [-5.0, 0.3, 3.7], "spread": [3.9, 3.0, 2.5]}}}, "fastest_reaction_by_r²SCAN+rVV10_at_400_C": {"equation": "ethanedithiol → S* + C₂H₄* + S* + H* + H*", "doubts": ["Some of these results are doubtful; see the notes after them."], "sort": "a reaction in which its S–C bond parts", "lengths_at_its_top_Å": {"S–C, parting": 2.06}, "bader_charge_of_the_gas's_atoms_at_its_end_e": -3.35, "barrier_eV": "Its top lies below the bound state that is given.", "top_eV": {"r²SCAN+rVV10": -4.1, "rev-vdW-DF2": -3.8, "optB88-vdW": -3.7, "spread": "0.40 eV (10%)"}, "vibrations": "calculated", "notes_on_the_results": {"doubts": ["Bonds other than its own changed too, and the energies include that.", "Its reaction energy is that of a lower form of the product, to which no way was calculated."]}}, "log10_rate_of_the_fastest_reaction_per_site_per_second": {"r²SCAN+rVV10": [5.4, 5.3, 5.3], "rev-vdW-DF2": [5.4, 5.3, 5.3], "optB88-vdW": [5.4, 5.3, 5.3], "spread": [0.0, 0.0, 0.0]}, "other_reactions": [{"equation": "ethanedithiol → C₂H₅S₂* + H*, by S–H scission", "doubts": ["Some of these results are doubtful; see the notes after them."], "r²SCAN+rVV10": {"top_eV": -2.67}, "notes_on_the_results": {"doubts": ["Its reaction energy is that of a lower form of the product, to which no way was calculated."]}}, {"equation": "ethanedithiol → C₂H₅S* + S* + H*, in which further bonds part too", "doubts": ["Some of these results are doubtful; see the notes after them."], "r²SCAN+rVV10": {"top_eV": -2.54}, "notes_on_the_results": {"doubts": ["Another proposed path, which might be lower, came to nothing in DFT.", "Bonds other than its own changed too, and the energies include that."]}}, {"equation": "ethanedithiol → C₂H₅S₂* + H*, by C–H scission", "doubts": ["Some of these results are doubtful; see the notes after them."], "r²SCAN+rVV10": {"top_eV": -2.46}, "notes_on_the_results": {"doubts": ["Its reaction energy is that of a lower form of the product, to which no way was calculated."]}}]}, "SiO₂": {"cell": "1.45 nm², 101 atoms before the gas, 1×1 k-points and 540 eV", "whole_molecule": {"held_by": "2 hydrogen bonds between its S and the face's H", "shortest_distances_Å": {"its S to the face's H": 2.38}, "bader_charge_of_the_bound_molecule_e": 0.07, "binding_energy_eV": {"r²SCAN+rVV10": -0.89, "rev-vdW-DF2": -0.89, "optB88-vdW": -1.08, "HSE06-D3(BJ)": -1.02, "ωB97M-V": -0.88, "spread": "0.20 eV (22%)"}, "vibrations": "calculated", "desorption": {"log10_prefactor_per_second_at_400_C": 16.3, "log10_rate_constant_per_second": {"r²SCAN+rVV10": [9.0, 10.7, 11.7], "rev-vdW-DF2": [9.1, 10.7, 11.7], "optB88-vdW": [7.2, 9.2, 10.5], "HSE06-D3(BJ)": [7.8, 9.7, 10.9], "ωB97M-V": [9.1, 10.8, 11.7], "spread": [1.9, 1.6, 1.2]}}}, "fastest_reaction_by_r²SCAN+rVV10_at_400_C": {"equation": "OH* + ethanedithiol → C₂H₅S₂* + H₂O", "sort": "condensation of its S–H with the face's O–H group", "lengths_at_its_top_Å": {"S–H, parting": 1.97, "Si–O, parting": 1.79, "H–O, forming": 1.03, "Si–S, forming": 2.62}, "barrier_eV": {"r²SCAN+rVV10": 1.6, "rev-vdW-DF2": 1.62, "optB88-vdW": 1.73, "HSE06-D3(BJ)": 1.69, "ωB97M-V": 1.82, "spread": "0.22 eV (14%)"}, "top_eV": {"r²SCAN+rVV10": 0.71, "rev-vdW-DF2": 0.74, "optB88-vdW": 0.65, "HSE06-D3(BJ)": 0.67, "ωB97M-V": 0.94, "spread": "0.29 eV (41%)"}, "reaction_energy_with_the_by_product_in_the_gas_eV": {"r²SCAN+rVV10": 0.45, "rev-vdW-DF2": 0.38, "optB88-vdW": 0.34, "HSE06-D3(BJ)": 0.29, "ωB97M-V": 0.44, "spread": "0.16 eV (36%)"}, "the_same_with_the_product_settled_to_a_lower_form_which_the_rates_do_not_use_eV": {"r²SCAN+rVV10": 0.28, "rev-vdW-DF2": 0.23, "optB88-vdW": 0.15, "HSE06-D3(BJ)": 0.09, "ωB97M-V": 0.27, "spread": "0.19 eV (68%)"}, "desorption_barrier_of_the_by_product_eV": {"r²SCAN+rVV10": 0.68, "rev-vdW-DF2": 0.64, "optB88-vdW": 0.68, "HSE06-D3(BJ)": 0.65, "ωB97M-V": 0.61, "spread": "0.07 eV (10%)"}, "vibrations": "calculated", "log10_prefactor_per_second_at_400_C": 10.3}, "log10_rate_of_the_fastest_reaction_per_site_per_second": {"r²SCAN+rVV10": [-8.6, -6.9, -5.8], "rev-vdW-DF2": [-8.8, -7.0, -5.9], "optB88-vdW": [-8.0, -6.4, -5.4], "HSE06-D3(BJ)": [-7.7, -6.5, -5.5], "ωB97M-V": [-9.2, -8.6, -7.2], "spread": [1.5, 2.2, 1.8]}, "other_reactions": [{"equation": "ethanedithiol → C₂H₅S₂* + H*, by S–H scission, opening one of the face's Si–O bonds", "r²SCAN+rVV10": {"top_eV": 0.57}, "notes_on_the_results": {"doubts": ["At 400 °C its product mostly falls back."]}}]}}, "inhibitor_layers": {"Mo(110)": {"form": "a layer of C₂H₄ and S from ethanedithiol, held by C–Mo bonds (ethanedithiol → C₂H₄* + 2 S* + H₂)", "doubts": ["Some of these results are doubtful; see the notes after them."], "molecules_in_the_cell": 3, "molecules_per_nm2": 2.0, "height_Å": 2.7, "bonds_to_the_face_of_its_largest_fragment": {"C–Mo": {"for_each_molecule": 4.3, "mean_Å": 2.37}}, "share_of_the_face_hidden_from_above": 0.75, "widest_opening_from_above_Å": 2.4, "widest_opening_with_one_missing_Å": 4.2, "energy_of_adding_the_first_eV": {"r²SCAN+rVV10": -8.23, "rev-vdW-DF2": -7.67, "optB88-vdW": -7.5, "spread": "0.73 eV (9%)"}, "notes_on_the_results": {"doubts": ["A lone molecule's first product reacted further as DFT relaxed it, and the layer is of what it became. In a crowded layer that might not happen."]}}, "SiO₂": {"form": "a layer of C₂H₅S₂ and H from ethanedithiol, held by S–Si bonds, in which each molecule has opened one of the face's own bonds (ethanedithiol → C₂H₅S₂* + H*)", "doubts": ["Some of these results are doubtful; see the notes after them."], "molecules_in_the_cell": 5, "molecules_per_nm2": 3.4, "height_Å": 3.5, "bonds_to_the_face": {"S–Si": {"for_each_molecule": 1.0, "mean_Å": 2.12}}, "share_of_the_face_hidden_from_above": 0.87, "widest_opening_from_above_Å": 2.1, "widest_opening_with_one_missing_Å": 3.6, "face's_protons_left_in_the_cell": {"O–H": 10}, "energy_of_adding_the_first_eV": {"r²SCAN+rVV10": -1.3, "rev-vdW-DF2": -1.18, "optB88-vdW": -1.34, "HSE06-D3(BJ)": -1.42, "ωB97M-V": -1.28, "spread": "0.24 eV (18%)"}, "notes_on_the_results": {"doubts": ["By r²SCAN+rVV10 this form wouldn't be taken up in 100 s at 100 Pa and then stay for a second, between 100 and 300 °C, so the layer may not form.", "Its first molecule's energy is -1.30 eV in r²SCAN+rVV10, where the separate calculation of its reactions on the clean face gave -0.52, at another site or in another pose or cell."]}}}, "precursor_on_a_full_layer": {"Mo(110)": {"cell": "1.54 nm², with 112 atoms in the slab and its layer, 2×2 k-points and a cutoff of 510 eV", "not_searched": ["No further reaction was searched, since in the learned potential the precursor reacts freely with the face itself."], "whole_molecule": "No adsorbed state in which it stays whole is given.", "fastest_reaction_by_r²SCAN+rVV10_at_400_C": {"equation": "MoCl₅ → its products* (Mo–Cl parted)", "doubts": ["Some of these results are doubtful; see the notes after them."], "sort": "the reaction of a pose as DFT relaxed it", "reaction_energy_eV": {"r²SCAN+rVV10": -2.74, "rev-vdW-DF2": -2.06, "optB88-vdW": -2.1, "spread": "0.68 eV (25%)"}, "vibrations": "estimated", "notes_on_the_results": {"doubts": ["No barrier was found on the path to its product, so its rate is an upper limit.", "That nothing hinders its way from the gas is the learned potential's finding alone."]}}, "log10_rate_of_the_fastest_reaction_per_site_per_second": {"r²SCAN+rVV10": [4.1, 4.1, 1.9], "rev-vdW-DF2": [4.0, 0.4, -2.3], "optB88-vdW": [4.1, 0.7, -2.0], "spread": [0.1, 3.7, 4.2]}, "other_reactions": [{"equation": "MoCl₅ → MoCl₄* + Cl*", "doubts": ["Some of these results are doubtful; see the notes after them."], "r²SCAN+rVV10": {"reaction_energy_eV": -2.44}, "notes_on_the_results": {"doubts": ["No barrier was found.", "At 400 °C its product mostly falls back.", "That nothing hinders its way from the gas is the learned potential's finding alone."]}}], "notes_on_the_results": {"doubts": ["No sound bound state of the whole precursor was found, but a pose reacted as DFT relaxed it."]}}, "SiO₂": "It wasn't calculated, since this layer isn't shown to stay at any of these temperatures, by any of the methods."}, "precursor_on_a_layer_with_one_molecule_missing": {"Mo(110)": {"cell": "1.54 nm², with 104 atoms in the slab and its layer, 2×2 k-points and a cutoff of 510 eV", "not_searched": ["No further reaction was searched, since in the learned potential the precursor reacts freely with the face itself."], "whole_molecule": {"held_by": "bonding of its Mo to the face's Mo and bonding of its Cl to the face's Mo", "shortest_distances_Å": {"its Cl to the face's Mo": 2.49, "its Mo to the face's Mo": 2.64}, "height_of_its_Mo_above_the_undisturbed_layer's_highest_heavy_atom_Å": 0.2, "bader_charge_of_the_bound_molecule_e": -1.82, "binding_energy_eV": {"r²SCAN+rVV10": -5.84, "rev-vdW-DF2": -5.27, "optB88-vdW": -5.12, "spread": "0.72 eV (12%)"}, "vibrations": "estimated", "desorption": {"log10_prefactor_per_second_at_400_C": 18.1, "log10_rate_constant_per_second": {"r²SCAN+rVV10": [-36.9, -24.6, -16.9], "rev-vdW-DF2": [-31.4, -20.3, -13.4], "optB88-vdW": [-29.9, -19.2, -12.4], "spread": [7.0, 5.4, 4.5]}}}, "fastest_reaction_by_r²SCAN+rVV10_at_400_C": {"equation": "MoCl₅ → its products* (Mo–Cl parted)", "doubts": ["Some of these results are doubtful; see the notes after them."], "sort": "the reaction of a pose as DFT relaxed it", "reaction_energy_eV": {"r²SCAN+rVV10": -6.2, "rev-vdW-DF2": -5.79, "optB88-vdW": -5.67, "spread": "0.53 eV (9%)"}, "vibrations": "estimated", "notes_on_the_results": {"doubts": ["No barrier was found on the path to its product, so its rate is an upper limit.", "That nothing hinders its way from the gas is the learned potential's finding alone."]}}, "log10_rate_of_the_fastest_reaction_per_site_per_second": {"r²SCAN+rVV10": [4.1, 4.1, 4.0], "rev-vdW-DF2": [4.1, 4.1, 4.0], "optB88-vdW": [4.1, 4.1, 4.0], "spread": [0.0, 0.0, 0.0]}, "other_reactions": [{"equation": "MoCl₅ → MoCl₄* + Cl*", "r²SCAN+rVV10": {"top_eV": -5.75, "reaction_energy_eV": -6.54}}]}, "SiO₂": "It wasn't calculated, since this layer isn't shown to stay at any of these temperatures, by any of the methods."}, "comparison": {"about": "These are calculated steps on ideal slabs, and no forecast of whether or where a film grows, even where the methods agree. A rule that we built on such steps called 22 of 50 published cases of selective deposition rightly (44%), where always saying “no selectivity” gets 25. What follows comes from the same states as the rates above. The precursor's uptake is how often an empty site gains it for at least a second. Where the bound molecule stays that long, every collision is assumed to count, less any that a calculated saddle before that state turns back. Otherwise it's the collisions times the chance of its likeliest reaction that leaves its central atom there. It has a range where a product can fall back or carry that atom off, or where the whole molecule, if it ignored its neighbours, would fill most sites but leaves within a second, as the further step that uses that state up takes a second or no time. Where r²SCAN+rVV10 has a by-product leave within that second, its calculated exit is the further step, and gives no range. By our own criterion the inhibitor stays where a lone molecule takes the layer's form within 100 s at 100 Pa, and then can't return to the gas within a second. A form that loses an H to a metal, or an acidic one to a bare metallic nitride's N or a metal's adsorbed O (whose hop to the metal is assumed), stays instead unless it's over 0.2 eV uphill in free energy, with that H adsorbed or gone as H₂ at 0.1 Pa, and always where we lack the H's energy. The layer is then taken to be complete, unless heat removes one of its molecules, or takes one over the top of a scission on a metal (other than a β hydrogen's), within a second, which may only thin it, and the precursor then has no rate. Nor has it where a form that wouldn't last crosses such a top, or loses one of two fragments other than H, sooner than it returns to the gas. Otherwise, where no form stays the surface is taken to be clean, though a few molecules may still break there, and where only another form does, whose layer wasn't calculated, the precursor has no rate. A layer is full by our own cut-off on what a further molecule gains, and a missing molecule's site is as it was before the inhibitor came. Further bonds, cross-links and reactions of a molecule's leftover ligands are left out, and only a few sorts of loss were searched. A form that has given off a by-product is assumed not to return, though on a hydroxylated oxide it might, by taking a neighbouring OH's proton.", "the_inhibitor's_fate": {"Mo(110)": {"note": "These leave out its decomposition, which has no calculated rate.", "r²SCAN+rVV10": ["stays as fragments unless it decomposes", "stays as fragments unless it decomposes", "stays as fragments unless it decomposes"], "rev-vdW-DF2": ["stays as fragments unless it decomposes", "stays as fragments unless it decomposes", "stays as fragments unless it decomposes"], "optB88-vdW": ["stays as fragments unless it decomposes", "stays as fragments unless it decomposes", "stays as fragments unless it decomposes"]}, "SiO₂": {"r²SCAN+rVV10": ["doesn't stay by the paths that were found", "doesn't stay by the paths that were found", "doesn't stay"], "rev-vdW-DF2": ["doesn't stay by the paths that were found", "doesn't stay by the paths that were found", "doesn't stay"], "optB88-vdW": ["doesn't stay by the paths that were found", "doesn't stay by the paths that were found", "doesn't stay"], "HSE06-D3(BJ)": ["doesn't stay by the paths that were found", "doesn't stay by the paths that were found", "doesn't stay"], "ωB97M-V": ["doesn't stay by the paths that were found", "doesn't stay by the paths that were found", "doesn't stay"]}}, "log10_of_the_precursor's_uptake_on_Mo(110)_over_that_on_SiO₂": {"without the inhibitor": {"r²SCAN+rVV10": [1.0, 1.8, 2.2], "rev-vdW-DF2": [2.0, 2.5, 2.8], "optB88-vdW": [0.0, 0.4, 1.0], "spread": [2.0, 2.1, 1.8]}}, "at_400_C": {"the inhibitor": "By r²SCAN+rVV10, on Mo(110) the inhibitor stays as fragments unless it decomposes, and on SiO₂ it doesn't stay by the paths that were found. On Mo(110) the layer is of what a lone molecule went on to become (ethanedithiol → C₂H₄* + 2 S* + H₂) after a reaction in which its S–C bond parts, which might not happen in a crowd. On Mo(110) one more molecule would still lower the free energy, by about 5.3 eV, so a real layer is probably denser, and may block better. On Mo(110) no rate is given for the layer's loss by heat or H₂. The film's own surface is like Mo(110), so in this model further doses of the inhibitor would fare on the film as they do there.", "without the inhibitor": "By r²SCAN+rVV10, on Mo(110) the precursor binds by 6.8 eV and stays, and is assumed to be taken up at every collision, which is an upper limit, as any barrier on its way in is left out. On SiO₂ the precursor is taken up by reacting (O–H* + MoCl₅ → O–MoCl₄* + HCl), at about 10^2 s⁻¹. On SiO₂ that reaction may have an easier way than the one that is given, so the rate may be too low. Its calculated uptake is at least tenfold faster on Mo(110) by r²SCAN+rVV10 and rev-vdW-DF2, but within tenfold on the two by optB88-vdW. It's over 1 s⁻¹ on both by all 3 methods."}}}